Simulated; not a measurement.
{"formula": "ScPtP", "space_group": "Pnma", "property": "surface energy and work function", "of": {"face": "(1 0 0)", "termination": "Sc, with Pt at 0.83 Å beneath it as cut"}, "method": {"name": "r²SCAN on a slab", "program": "dft", "known_error": "In our r²SCAN tests, work functions were 0.2 eV too low on average and up to 0.7 (37 faces of 16 crystals), and five elements' mean surface energies within 21% of measurement; compounds' are untested."}, "notes": ["The surface stress is rough: in our test on one face of a metal, it went from 0.8 to 1.9 N/m with the mesh and the thickness.", "The cut breaks 21.1 Sc–Pt (2.98 to 3.08 Å), 14.1 Sc–P (2.68 Å), 14.1 Sc–Sc (3.33 to 3.49 Å), 7.0 Pt–P (2.80 Å) and 7.0 Pt–Pt (2.96 Å) bonds per nm², for the two new faces together.", "The slab is bare and stoichiometric. A learned potential (PET-OMat) chose its cut and starting positions, from which r²SCAN relaxed it. A reconstruction may have been missed, and no other thickness was tried.", "The values leave out spin–orbit coupling."], "structure": {"cell": {"a": 6.677, "b": 3.829, "c": 7.411}, "sites": [["Sc", "4c", 0.0319, 0.25, 0.1818], ["Pt", "4c", 0.1557, 0.25, 0.5595], ["P", "4c", 0.2424, 0.25, 0.8742]], "relaxed_in": "r²SCAN", "starting_structure": "a calculated one from the Materials Project", "slab": {"atoms": 24, "thickness_A": 13.4, "surface_cell": {"a": 3.83, "b": 7.41, "gamma": 90.0}}}, "values": {"surface_energy_J_per_m2": 1.6, "work_function_eV": 2.53, "tensile_surface_stress_averaged_over_directions_N_per_m": -0.5, "outer_atoms_move_out_from_slab_middle_A": {"Sc": -0.23}}, "ground_state": {"method": "r²SCAN", "program": "dft", "energy_above_hull_meV_per_atom": 0, "magnetic_order": "none"}, "run_times": {"this_property": ["The learned potential PET-OMat, first guess at the structure, which DFT may not use (12 atoms): 8 s on 4 vCPUs (AMD EPYC).", "The learned potential PET-OMat, screening and relaxations of candidate slabs, 3 runs (at most 112 atoms): from 45 s (1 face) to 3.2 min (13 faces) on 16 vCPUs, summing to 4.8 min.", "r²SCAN relaxation in a fixed cell, 3 runs (cell with vacuum): from 32 s (24 atoms, 60 k-points, 5 steps) to 60 s (60 atoms, 20 k-points, 6 steps) on 16 vCPUs (AMD EPYC), summing to 2.3 min.", "r²SCAN single point, 6 runs: from 15 s (12 atoms, 1,215 k-points) to 88 s (60 atoms, 48 k-points, cell with vacuum) on 16 vCPUs (AMD EPYC), summing to 3.8 min.", "Together these used 2.9 vCPU-hours.", "These runs were for 3 cuts of its faces together."]}}